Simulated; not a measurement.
{"formula": "In7GeIrO8", "space_group": "F-43m", "property": "dielectric response", "method": {"name": "r²SCAN perturbation theory, at 0 K", "program": "dft", "known_error": "In our tests against measurements, in r²SCAN, electronic permittivities over 5, in transition metals' compounds, were typically 16% too high (12 crystals), and static ones under 20 in those compounds were 13% off (10, mostly measured at room temperature)."}, "notes": ["In our tests on crystals that have gaps under 1.5 eV and no Pb or Bi, the electronic permittivity was up to 40% off.", "The indices and the reflectance, at normal incidence, hold well below the gap and above the vibrations, and the polarisability is by Clausius and Mossotti's relation.", "Tensors have x along a and y in the plane of a and b, and a Born tensor is that of the atom at its site's listed position, with a row for each direction of the field. An element's sites are numbered in the structure's order.", "The listed frequencies are harmonic, at Γ and transverse, with each degenerate set given once. Stability away from Γ wasn't calculated.", "The static permittivity is for a cell that keeps its shape, so it leaves out any part from a piezoelectric strain.", "The values leave out spin–orbit coupling.", "The remaining notes are on the crystal's structure and ground state.", "The gap of an oxide of Zn, Cd, In or tetravalent Sn in r²SCAN is often half the real one."], "caution": "Some of these results are doubtful; see the notes after them.", "values": {"static_permittivity": 16.5, "electronic_permittivity": 6.87, "ionic_permittivity": 9.63, "refractive_index": 2.62, "principal_refractive_indices": [2.621, 2.621, 2.621], "birefringence": 0.0, "reflectance_below_the_gap": 0.2, "electronic_polarisability_Å3_per_formula_unit": 41.5, "static_permittivity_tensor": [[16.5, 0, 0], [0, 16.5, 0], [0, 0, 16.5]], "electronic_permittivity_tensor": [[6.87, 0, 0], [0, 6.87, 0], [0, 0, 6.87]], "born_charges_e": [{"site": "In1", "mean": 3.38}, {"site": "In2", "mean": 3.03, "tensor": [[3.34, 0, 0], [0, 2.88, -0.03], [0, -0.03, 2.88]]}, {"site": "Ge", "mean": 3.23}, {"site": "Ir", "mean": -3.47}, {"site": "O1", "mean": -2.59, "tensor": [[-2.59, -0.01, -0.01], [-0.01, -2.59, -0.01], [-0.01, -0.01, -2.59]]}, {"site": "O2", "mean": -2.75, "tensor": [[-2.75, 0.36, 0.36], [0.36, -2.75, 0.36], [0.36, 0.36, -2.75]]}], "infrared_active_frequencies_cm-1": [84, 123, 187, 196, 244, 364, 401, 434, 655], "permittivity_that_each_adds": [0.31, 1.13, 3.37, 0.1, 0.13, 3.55, 0.88, 0.01, 0.16], "other_optical_frequencies_cm-1": [60, 99, 178, 243, 246, 333, 392, 437, 497, 708], "highest_polar_longitudinal_frequency_cm-1": 667}, "structure": {"cell": {"a": 10.162}, "sites": [["In", "4a", 0, 0, 0], ["In", "24g", 0.5007, 0.25, 0.25], ["Ge", "4b", 0.5, 0.5, 0.5], ["Ir", "4c", 0.25, 0.25, 0.25], ["O", "16e", 0.6011, 0.6011, 0.6011], ["O", "16e", 0.8796, 0.8796, 0.8796]], "relaxed_in": "r²SCAN", "starting_structure": "a calculated one from the Materials Project"}, "ground_state": {"method": "r²SCAN", "program": "dft", "energy_above_hull_meV_per_atom": 0, "magnetic_order": "none"}, "notes_on_the_results": {"notes": ["The k-mesh may be coarse for the vibrations. It wasn't refined further, since a small error in their forces would change the static permittivity by under 4%.", "The least direct gap is only 0.85 eV in r²SCAN, whose gaps are usually too narrow, so the electronic permittivity and the figures that grow with it may be too large. In our tests r²SCAN's ε∞ was 7% above measurement in GaAs, but 29% in Cu₂O, whose band edge has d states.", "Of the 9.63 that the ions add to the mean permittivity, 3.55 comes from the vibration at 364 cm⁻¹ (kinetic energy 77% O and 17% Ge), 3.37 from that at 187 cm⁻¹ (48% Ge, 30% O and 22% In) and 1.13 from that at 123 cm⁻¹ (63% In and 27% Ir). The lowest vibration that adds 0.1 or more is at 84 cm⁻¹ (86% In), and adds 0.31. The polar vibrations' mean frequency, weighted by what each adds and taken over inverse squares, is 195 cm⁻¹.", "The lowest optical vibration's kinetic energy is 98% In, and the highest one's 100% O."]}, "run_times": {"this_property": ["r²SCAN DFPT Γ-point phonons, permittivity and Born charges with their ground state (17 atoms, 5×5×5 k-mesh, further k-points of its own for the field's response): 2.2 min on 16 vCPUs (AMD EPYC)."]}}